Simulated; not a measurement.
{"formula": "CsSbS2", "space_group": "P2_1/c", "property": "the band gap in LAK, TASK, mTASK or HLE17, semilocal stand-ins for a hybrid", "method": {"name": "a meta-GGA made for gaps, starting from the crystal as relaxed in r²SCAN+rVV10", "program": "VASP 6.6.1", "settings": {"functional": "HLE17"}, "run_in": "HLE17", "in_general": "Each meta-GGA is self-consistent on the ground state's structure and magnetic order, without spin–orbit coupling. Against measured gaps, our mean signed errors for s–p semiconductors and for insulators over 4.5 eV were: TASK +0.1 and −0.5 eV, mTASK +0.4 and +0.5, LAK −0.2 and −2.4, HLE17 −0.3 and −1.7, and r²SCAN −0.6 and −2.5. All were low for oxides with empty d shells, and TASK averaged −0.7 in oxides and fluorides. VASP gives the levels, and our own scripts find the band edges. Any check in GPAW calls Libxc through a wrapper of our own for LAK and HLE17, and makes some of its PAW files afresh.", "caveats": ["HLE17's authors scaled its exchange and correlation empirically, partly to match semiconductors' measured band gaps, and this crystal may have been among those used."]}, "values": {"band_gap_in_HLE17_in_eV": 2.23, "excess_of_the_least_direct_gap_over_the_band_gap_in_HLE17_in_eV": 0.13}, "structure": {"cell": {"a": 7.539, "b": 9.802, "c": 7.121, "beta": 102.32}, "sites": [["Cs", "4e", 0.1564, 0.0688, 0.2896], ["Sb", "4e", 0.4059, 0.6675, 0.3617], ["S", "4e", 0.1849, 0.7452, 0.547], ["S", "4e", 0.3174, 0.0655, 0.8019]], "relaxed_in": "r²SCAN+rVV10", "starting_structure": "a measured one from the Crystallography Open Database"}, "notes_on_the_results": {"notes": ["Band gap in HLE17, by VASP, on the structure that r²SCAN+rVV10 gave: 2.23 eV, indirect, from a point near k = (0.06, 0, 0.32) to the zone-boundary point k = (0.5, 0, 0). The least direct gap is 2.36 eV, at the zone-boundary point k = (0.5, 0, 0). Here k is in the reciprocal axes of the conventional cell.", "Band gap in r²SCAN+rVV10 itself, by our DFT code in the ground state: 2.15 eV, indirect, from a point near k = (0.05, 0, 0.34) to a point near k = (0.33, 0, 0)."]}, "run_times": {"this_calculation": ["VASP, HLE17 ground state and band-edge search (16 atoms, 20 k-points): 10 min on 16 vCPUs (AMD EPYC)."]}}